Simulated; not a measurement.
{"formula": "ZnRuTeO6", "space_group": "P4_2nm", "property": "lattice thermal conductivity", "of": {"temperature_K": 600}, "method": {"name": "the phonons' Boltzmann equation with three-phonon, four-phonon and isotope scattering but none by spins, and wave-like tunnelling between branches, on forces from r²SCAN", "program": "The DFT code, phono3py 4.13 and FourPhonon 1.3, with our own scripts for the force constants", "known_error": "In our test of r²SCAN near 300 K on 44 crystals that are bonded in three dimensions, it lay typically 13% above single crystals' measured values and 50% above polycrystals', and one in ten was off by a factor of 2. None of those was a metal or a magnet, or held hydrogen."}, "notes": ["The crystal is taken as perfectly ordered, and any mixing of its elements on one kind of site, as in a solid solution, would usually lower the conductivity, and greatly if their masses differ widely.", "The conductivity is a mean over directions, for the perfect lattice as it is at 0 K, whether or not that survives to this temperature.", "The force constants were fitted to the forces in 40 randomly displaced supercells, with Born charges found by perturbation theory with PBEsol+U, on the crystal as relaxed in that, with a U of 3.5 eV on Ru.", "The forces are those of the antiferromagnetic state that was calculated, at 0 K. Heat that the spins carry is left out, and so is their scattering of phonons. That scattering would lower the lattice's part, above all where the spins are disordered. In our test at 300 K, MnF₂, MnO and MnTe, and NiO and Fe₂O₃ with a U, came out at 0.7 to 1.4 times their measured conductivities, but Cr₂O₃ at 3.4 times.", "The strongest bonds set the cubic forces' share, which says little of a loosely held atom.", "The carriers' medians are weighted by the heat that each mode carries, and that of the free path needn't be the product of the other two. These medians follow whichever modes still carry the heat, so more scattering can raise them.", "Branches are counted from the lowest at each wavevector.", "The phonons' mesh has 405 wavevectors, and a listed mode's share of the heat is that of all its equivalent wavevectors together. The modes nearest Γ also stand for the longer waves that the mesh misses, so their shares, and those of the lowest frequencies, depend on the mesh.", "Tunnelling between branches is in the conductivity, and is left out of the shares of the heat and of the medians.", "The heat capacity and the diffusivity too are the vibrations' alone.", "Wavevectors q are in the reciprocal axes of the conventional cell.", "The values leave out spin–orbit coupling.", "The remaining notes are on the crystal's structure and ground state.", "The magnetic orders were compared without spin–orbit coupling, which is strong on Ru, and can change which is lowest.", "r²SCAN can choose the wrong magnetic order, or give one to a crystal that really has none."], "caution": "The crystal's structure or ground state is in some doubt; see the notes after the results.", "structure": {"cell": {"a": 4.601, "c": 9.289}, "sites": [["Zn", "2a", 0, 0, 0], ["Ru", "2a", 0, 0, 0.3343], ["Te", "2a", 0, 0, 0.6668], ["O", "4c", 0.1886, 0.1886, 0.4999], ["O", "4c", 0.198, 0.198, 0.8246], ["O", "4c", 0.2016, 0.2016, 0.168]], "relaxed_in": "r²SCAN", "starting_structure": "a calculated one from the Alexandria database"}, "values": {"conductivity_W_per_m_K": 7.7, "conductivity_by_axis_W_per_m_K": {"a": 7.3, "b": 7.3, "c": 8.5}, "isotopically_pure_conductivity_W_per_m_K": 7.8, "conductivity_in_100_nm_grains_W_per_m_K": 5.6, "conductivity_by_axis_within_one_100_nm_grain_W_per_m_K": {"a": 5.4, "b": 5.4, "c": 5.9}, "frequency_below_which_heat_is_carried_in_100_nm_grains_cm-1": {"50%": 99, "90%": 222}, "percent_of_heat_by_the_lowest_three_branches_in_100_nm_grains": 61, "lattice_thermal_diffusivity_mm2_per_s": 2.2, "isochoric_heat_capacity_MJ_per_m3_K": 3.49, "heat_carriers": {"median_free_path_nm": 28, "median_speed_km_per_s": 3.7, "median_lifetime_ps": 6.3, "percent_of_heat_capacity_that_carries_half_the_heat": 0.83}, "frequency_below_which_heat_is_carried_cm-1": {"50%": 81, "90%": 208}, "percent_of_heat_by_frequency_cm-1": {"0 to 50": 20, "50 to 75": 20, "75 to 100": 23, "100 to 125": 13, "125 to 150": 6, "150 to 175": 4, "175 to 200": 2, "200 to 225": 4, "225 to 250": 2, "over 250": 5}, "percent_of_heat_by_branch": {"1": 31, "2": 19, "3": 20, "4": 4, "5": 6, "6": 1, "7 to 54": 18}, "modes_that_carry_the_most_heat": [{"branch": 3, "at": "q = (1/9, 0, 1/5)", "equivalent_wavevectors": 8, "frequency_cm-1": 77, "speed_km_per_s": 7.1, "lifetime_ps": 9.8, "percent_of_heat": 4.6}, {"branch": 1, "at": "q = (1/9, 0, 0)", "equivalent_wavevectors": 4, "frequency_cm-1": 31, "speed_km_per_s": 3.8, "lifetime_ps": 54, "percent_of_heat": 4.5}, {"branch": 3, "at": "q = (1/9, 0, 0)", "equivalent_wavevectors": 4, "frequency_cm-1": 50, "speed_km_per_s": 6.1, "lifetime_ps": 20, "percent_of_heat": 4.2}, {"branch": 3, "at": "q = (0, 0, 1/5)", "equivalent_wavevectors": 2, "frequency_cm-1": 57, "speed_km_per_s": 7.9, "lifetime_ps": 26, "percent_of_heat": 4.0}, {"branch": 1, "at": "q = (1/9, 0, 1/5)", "equivalent_wavevectors": 8, "frequency_cm-1": 40, "speed_km_per_s": 3.7, "lifetime_ps": 25, "percent_of_heat": 3.0}, {"branch": 1, "at": "q = (1/9, 1/9, 1/5)", "equivalent_wavevectors": 8, "frequency_cm-1": 40, "speed_km_per_s": 3.2, "lifetime_ps": 24, "percent_of_heat": 2.1}, {"branch": 2, "at": "q = (1/9, 0, 1/5)", "equivalent_wavevectors": 8, "frequency_cm-1": 50, "speed_km_per_s": 4.6, "lifetime_ps": 11, "percent_of_heat": 2.1}, {"branch": 1, "at": "q = (2/9, 1/9, 1/5)", "equivalent_wavevectors": 16, "frequency_cm-1": 63, "speed_km_per_s": 3.8, "lifetime_ps": 10, "percent_of_heat": 2.1}], "heat_capacity_weighted_anharmonic_linewidth_percent_of_frequency": 2.4, "cubic_forces_at_classical_thermal_displacements_percent_of_harmonic": 19, "four_phonon_percent_of_heat_carrying_phonons_scattering": 9, "tunnelling_percent_of_conductivity": 8}, "ground_state": {"method": "r²SCAN", "program": "dft", "energy_above_hull_meV_per_atom": 0, "magnetic_order": "antiferromagnetic"}, "notes_on_the_results": {"notes": ["The conductivity would be 10% higher without four-phonon scattering, and 1% higher in the relaxation-time approximation.", "Our own correction for the longest sound waves, which phono3py's mesh samples poorly, gives 13% of the conductivity.", "The grains' walls are taken to scatter every phonon. The conductivity in grains includes 0.61 W/(m K) of tunnelling, which was calculated again with the walls' scattering added to the modes' widths. The values by axis within one grain include tunnelling.", "Tunnelling isn't calculated again for the mean values without four-phonon scattering and with one isotope of each element, but is held at 0.61 W/(m K).", "By the fitted force constants, the lowest optical mode at Γ is 110 cm⁻¹, moving the atoms mostly perpendicular to c, with 46% of its kinetic energy on Te, 35% on Zn and 11% on O; and the lowest mode of the waves that double the cell, at Z, is 66 cm⁻¹, moving the atoms mostly perpendicular to c, with 35% of its kinetic energy on Te, 23% on Zn, 22% on Ru and 20% on O. A mode can be low because its atoms are heavy, so these shares needn't show which atom is held most loosely.", "A separate calculation of its harmonic spectrum, by frozen waves, found no imaginary mode at its own wavevectors.", "The remaining notes are on the crystal's structure and ground state.", "Without a U, the gap in r²SCAN of a compound with moments on an open d shell can be several times too narrow."]}, "run_times": {"this_property": ["Drawing of randomly displaced supercells: 4 s on 4 vCPUs (AMD EPYC).", "r²SCAN single point, 44 runs (spin-polarised): from 34 s (108 atoms, 6 k-points) to 4.7 min (180 atoms, 12 k-points) on 16 vCPUs (AMD EPYC), summing to 60 min.", "PBEsol+U single point, 2 runs (36 atoms, 32 k-points, spin-polarised): 26 to 33 s each on 4 vCPUs (AMD EPYC).", "PBEsol+U single point (36 atoms, 100 k-points, spin-polarised): 18 s on 16 vCPUs (AMD EPYC).", "PBEsol+U search for the lowest filling of the orbitals (36 atoms, 9 k-points, spin-polarised, light settings): 27 s on 4 vCPUs (AMD EPYC).", "PBEsol+U relaxation (36 atoms, 32 k-points, spin-polarised, 7 steps): 20 s on 16 vCPUs (AMD EPYC).", "PBEsol+U single point with band energies, 3 runs (36 atoms, 100 k-points, spin-polarised): from 29 s (bands at 11 k-points) to 45 s (bands at 33 k-points) on 16 vCPUs (AMD EPYC), summing to 1.9 min.", "PBEsol+U DFPT permittivity and Born charges with their ground state (36 atoms, 75 k-points, further k-points of its own for the field's response, spin-polarised): 78 s on 16 vCPUs (AMD EPYC).", "phono3py and FourPhonon, phonon Boltzmann transport with three-phonon scattering and randomly sampled four-phonon processes, after a fit of force constants to given forces (18 atoms, 405 three-phonon q-points): 2.4 min on 16 vCPUs (AMD EPYC).", "Together these used 18 vCPU-hours."]}}